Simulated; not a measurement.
{"formula": "Pt3In2As", "space_group": "Cmcm", "property": "electric field gradients and quadrupole couplings", "method": {"name": "r²SCAN", "program": "dft", "known_error": "In our tests on 74 crystals, 83 quadrupole couplings of various elements lay typically 10% from the measured ones, and within 25% four times in five, though small ones can be far off."}, "notes": ["The gradients are for atoms at rest. Vzz is the tensor's principal value of largest size. A coupling is the size of eQVzz/h, for the isotope's tabulated quadrupole moment Q (Stone, IAEA, INDC(NDS)-0833, 2021). A site's number counts its element's sites in the structure's order.", "Spin–orbit coupling is left out, which can move the gradients at and beside Pt and In. In our tests it moved some heavy elements' by next to nothing, and Bi's in Bi₂Se₃ by over half."], "caution": "Some of these results are doubtful; see the notes after them.", "structure": {"cell": {"a": 12.185, "b": 6.863, "c": 5.491}, "sites": [["Pt", "4a", 0, 0, 0], ["Pt", "8e", 0.3555, 0, 0], ["In", "8g", 0.1792, 0.1555, 0.25], ["As", "4c", 0, 0.6885, 0.25]], "relaxed_in": "r²SCAN", "starting_structure": "a calculated one from the Alexandria database"}, "values": {"sites": {"Pt1": {"Vzz_1e21_V_per_m2": null}, "Pt2": {"Vzz_1e21_V_per_m2": null}, "In": {"Vzz_1e21_V_per_m2": -8.97, "asymmetry": 0.42, "isotope": "115In", "quadrupole_coupling_size_MHz": 167, "highest_NQR_line_MHz": 27.5}, "As": {"Vzz_1e21_V_per_m2": 5.18, "asymmetry": 0.65, "Vzz_axis": "along a", "isotope": "75As", "quadrupole_coupling_size_MHz": 38.9, "highest_NQR_line_MHz": 20.8}}}, "ground_state": {"method": "r²SCAN", "program": "dft", "energy_above_hull_meV_per_atom": 44, "magnetic_order": "none"}, "notes_on_the_results": {"notes": ["In 10²¹ V/m², Vzz comes out as −20.3 (asymmetry 0.15) at Pt1 and −21.6 (asymmetry 0.09) at Pt2. That isn't given as a value, since it's what is left of large parts that cancel, on which our codes have disagreed.", "By Löwdin's projections, As's p orbital along the axis of Vzz holds 1.09 electrons, and the two across it 1.17 each on average. These counts move charge from anions to cations, so they compare only between sites with like neighbours, and to about 0.03 electron. In our tests an imbalance of under 0.2 electron followed the gradient poorly.", "At In, a coarser mesh of k-points may change the gradient by up to a quarter, or by 0.04 × 10²¹ V/m² where it is small."]}, "run_times": {"this_property": ["r²SCAN single point with electric field gradients, 2 runs (12 atoms): 8 s (441 k-points) and 16 s (864 k-points) on 16 vCPUs (AMD EPYC).", "r²SCAN single point (12 atoms, 441 k-points): 12 s on 16 vCPUs (AMD EPYC).", "Together these used 9.6 vCPU-minutes."]}}